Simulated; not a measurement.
{"formula": "Ta3Al2C", "space_group": "P4_132", "property": "a calculation that gave no result", "of": {"calculation": "a core-hole calculation", "settings": {"element": "Ta"}}, "method": {"name": "a core-hole calculation, for the crystal as relaxed in r²SCAN", "program": "VASP 6.6.1"}, "structure": {"cell": {"a": 7.059}, "sites": [["Ta", "12d", 0.125, 0.205, 0.455], ["Al", "8c", 0.0705, 0.0705, 0.0705], ["C", "4a", 0.375, 0.375, 0.375]], "relaxed_in": "r²SCAN", "starting_structure": "a calculated one from the Materials Project"}, "ground_state": {"method": "r²SCAN", "program": "our DFT code", "energy_above_hull_meV_per_atom": 0, "magnetic_order": "none"}, "notes_on_the_results": {"notes": ["The electrons did not reach self-consistency."]}, "run_times": {"this_calculation": ["VASP, r²SCAN ground state with its core levels (24 atoms, 256 k-points): 1.9 min on 16 vCPUs (Intel Xeon).", "VASP, r²SCAN ΔSCF core-level binding energy from a ground state and a core-hole run, with its SCF unconverged (48 atoms, 4×4×4 k-mesh): 3.7 h on 16 vCPUs (Intel Xeon).", "Together these used 60 vCPU-hours."]}}